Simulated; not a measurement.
{"formula": "CuSO4·5H2O", "space_group": "P-1", "property": "effective masses", "method": {"name": "r²SCAN+rVV10 without spin–orbit coupling or phonons, as the bare bands' conductivity masses, averaged over each edge's carriers at 300 K", "program": "The DFT code and BoltzTraP2 26.3.1", "known_error": "We have no test on magnets or on bands as narrow as its electrons' and holes', whose masses depend strongly on the functional, and whose real carriers often hop as small polarons."}, "notes": ["A carrier's mass is the harmonic mean over directions.", "The distance to the next band is the least at one k-point, among the states within 0.1 eV of the edge.", "A density-of-states mass is that of one band with both spins which would hold as many carriers.", "The moments are held in their order, which a real crystal may have lost at 300 K. Another order, even of nearly the same energy, can halve or double a heavy mass.", "Values are capped at 50 mₑ. A heavier mass is only rough, and the interpolation's noise can make it far too light.", "Coordinates of k are in the reciprocal axes of the conventional cell.", "The remaining notes are on the crystal's structure and ground state.", "Without a U, the gap in r²SCAN+rVV10 of a compound with moments on an open d shell can be several times too narrow.", "r²SCAN+rVV10 can choose the wrong magnetic order, or give one to a crystal that really has none."], "caution": "Some of these results are doubtful; see the notes after them.", "structure": {"cell": {"a": 5.948, "b": 6.005, "c": 10.464, "alpha": 77.25, "beta": 82.44, "gamma": 72.66}, "sites": [["Cu", "1a", 0, 0, 0], ["Cu", "1g", 0, 0.5, 0.5], ["H", "2i", 0.0791, 0.1905, 0.7055], ["H", "2i", 0.1222, 0.3093, 0.0946], ["H", "2i", 0.1601, 0.6358, 0.8835], ["H", "2i", 0.2237, 0.788, 0.5136], ["H", "2i", 0.2401, 0.6039, 0.6489], ["H", "2i", 0.2988, 0.9026, 0.3063], ["H", "2i", 0.3293, 0.1703, 0.6247], ["H", "2i", 0.333, 0.0975, 0.3737], ["H", "2i", 0.3391, 0.1824, 0.8736], ["H", "2i", 0.4267, 0.8942, 0.8896], ["S", "2i", 0.3812, 0.5109, 0.216], ["O", "2i", 0.0165, 0.7329, 0.9242], ["O", "2i", 0.1572, 0.2052, 0.6173], ["O", "2i", 0.1356, 0.6928, 0.5789], ["O", "2i", 0.2106, 0.7491, 0.1873], ["O", "2i", 0.291, 0.0345, 0.8967], ["O", "2i", 0.3388, 0.3949, 0.3531], ["O", "2i", 0.3662, 0.3616, 0.1237], ["O", "2i", 0.37, 0.9248, 0.3797], ["O", "2i", 0.3747, 0.4585, 0.8008]], "relaxed_in": "r²SCAN+rVV10", "starting_structure": "a measured one from the Crystallography Open Database"}, "values": {"electron_mass_mₑ": "over 50", "electron_masses_by_direction_mₑ": {"at 15° from [110]": 39, "at 14° from [1−10]": "over 50", "normal to the ab plane": "over 50"}, "electron_density_of_states_mass_mₑ": 14, "effective_density_of_conduction_states_at_300_K_per_cm3": 1.3e+21, "conduction_bottom_at": "zone-boundary point k = (0.5, 0, 0)", "distance_to_the_next_conduction_band_of_its_spin_eV": 0.11, "distance_to_the_conduction_bottom_of_the_other_spin_eV": 3.08, "hole_mass_mₑ": 35, "hole_masses_by_direction_mₑ": {"at 19° from the normal to the ab plane": 15, "at 19° from the normal to the bc plane": "over 50", "at 21° from b": "over 50"}, "hole_density_of_states_mass_mₑ": 11, "effective_density_of_valence_states_at_300_K_per_cm3": 9.6e+20, "valence_top_at": "zone-boundary point k = (0, 0.5, 0.5)", "distance_to_the_next_valence_band_of_its_spin_eV": 0.24, "distance_to_the_valence_top_of_the_other_spin_eV": 0.54}, "ground_state": {"method": "r²SCAN+rVV10", "program": "dft", "energy_above_hull_meV_per_atom": 0, "magnetic_order": "ferromagnetic", "kind_of_order_is_decided_in_this_method": false}, "notes_on_the_results": {"notes": ["Electrons, whose edge lies at the zone-boundary point k = (0.5, 0, 0): 38.6 mₑ at 15° from [110], 220 at 14° from [1−10] and 12000 normal to the ab plane, with a harmonic mean of 98. Their density-of-states mass, that of one band with both spins which would hold as many carriers as all their valleys do, is 13.6 mₑ. At the edge's own wavevector, the next band of its spin lies 0.26 eV higher. Among the states within 0.1 eV of the edge, that vertical distance falls to about 0.11 eV. The other spin's edge lies about 3.08 eV higher.", "Holes, whose edge lies at the zone-boundary point k = (0, 0.5, 0.5): 14.9 mₑ at 19° from the normal to the ab plane, 82 at 19° from the normal to the bc plane and 150 at 21° from b, with a harmonic mean of 34.8. Their density-of-states mass, that of one band with both spins which would hold as many carriers as all their valleys do, is 11.3 mₑ. At the edge's own wavevector, the next band of its spin lies 0.36 eV lower. Among the states within 0.1 eV of the edge, that vertical distance falls to about 0.24 eV. The other spin's edge lies about 0.54 eV lower.", "The gap of these bands, 1.59 eV, is well under HSE06's, 4.57, but HSE06 can overstate the gaps of such compounds, so either may be the nearer.", "The remaining notes are on the crystal's structure and ground state.", "Its volume ends 5% smaller than in the measured structure from which it began. The calculation leaves out thermal and zero-point expansion.", "Learned potentials relaxed some other structures of this formula and put them higher, and DFT didn't calculate them, so one may still be lower.", "The magnetic order is undecided, since the lowest states are too close to rank with confidence."]}, "run_times": {"this_property": ["r²SCAN+rVV10 single point with band energies, 4 runs (42 atoms, 120 k-points, spin-polarised): from 34 s (bands at 61 k-points) to 78 s (bands at 320 k-points) on 16 vCPUs (AMD EPYC), summing to 3.7 min.", "BoltzTraP2, band interpolation and Boltzmann transport (42 atoms, 4 bands, 106 irreducible k-points): 4 s on 4 vCPUs (AMD EPYC).", "Together these used 60 vCPU-minutes."]}}